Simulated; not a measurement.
{"formula": "KNiAu3(CN)6", "space_group": "P312", "property": "band gap", "method": {"name": "HSE06, without phonons or spin–orbit coupling, but for the values that name the coupling", "program": "dft", "known_error": "In our tests on 44 magnetic insulators of 3d metals, HSE06 missed the measured gap, mostly an edge of absorption, by 0.7 eV on average, and was usually too wide."}, "notes": ["HSE06 can open a false gap in a magnetic chalcogenide, pnictide or intermetallic compound of V, Cr, Fe, Co or Ni that is really a metal, or make a real gap far too wide: in one of our tests three times the measured one.", "Excitations within a partly filled d shell can absorb light far below this gap.", "That is with the moments along c, and is only an estimate, since a magnet's band edges may be other states in the two methods.", "The remaining notes are on the crystal's structure and ground state.", "r²SCAN can choose the wrong magnetic order, or give one to a crystal that really has none."], "caution": "The crystal's structure or ground state is in some doubt; see the notes after the results.", "structure": {"cell": {"a": 6.815, "c": 7.671}, "sites": [["K", "1a", 0, 0, 0], ["Ni", "1c", "1/3", "2/3", 0], ["Au", "3k", 0.8289, 0.1711, 0.5], ["C", "6l", 0.3398, 0.0093, 0.2853], ["N", "6l", 0.0923, 0.4267, 0.1623]], "relaxed_in": "r²SCAN", "starting_structure": "a calculated one from the Materials Project"}, "values": {"band_gap_eV": 2.87, "gap_type": "direct", "valence_top_at": "Γ", "conduction_bottom_at": "Γ", "least_direct_gap_eV": 2.87, "band_gap_with_spin_orbit_eV": 2.59}, "ground_state": {"method": "r²SCAN", "program": "dft", "energy_above_hull_meV_per_atom": 228, "band_gap_eV": 2.25, "band_gap_with_spin_orbit_eV": 1.97, "magnetic_order": "ferromagnetic", "kind_of_order_is_decided_in_this_method": false}, "notes_on_the_results": {"notes": ["Both edges belong to the majority spin.", "The gap with spin–orbit coupling is HSE06's, less the 0.28 eV that the coupling takes from the gap in r²SCAN on this structure.", "The remaining notes are on the crystal's structure and ground state.", "The magnetic order is undecided, since the lowest states are too close to rank with confidence.", "The gap depends on the order: in r²SCAN and on the same k-points, another state, with opposed spins and no net moment, has a gap that is 0.09 eV wider."]}, "run_times": {"this_property": ["HSE06 single point with band energies (17 atoms, 3×3×3 k-mesh, bands at 3 k-points, spin-polarised): 41 s on 16 vCPUs (AMD EPYC)."]}}